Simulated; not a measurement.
{"material": "amorphous Mg₀.₅Si₀.₅O₀.₉₁N₀.₃₉ on 4H-SiC", "family": "amorphous insulators on GaN and silicon carbide", "design": {"channel": "4H-SiC", "host": "Si", "guest": "Mg", "share": 0.5, "nitrogen": 0.3}, "what": "one cell of amorphous Mg₀.₅Si₀.₅O₀.₉₁N₀.₃₉", "formula": "Mg28N22O51Si28", "method": "Quenched from the melt with the learned potential PET-MAD, which also gave the vibrations, and relaxed with its cell in r²SCAN (our DFT code). The gap with vibrations is from one snapshot, so its difference from the gap at rest is noisy. A gap is at Γ. It passes over one filled level for every 20 anions, and up to as many empty ones that are spread over fewer than ten atoms. The optical permittivity is from r²SCAN in VASP.", "check_against_measurements": {"summary": "Barriers for holes were compared with 18 photoemission values from three groups, mostly of simple oxides on GaN. A change of insulator within one group's values was 0.63 eV off, against 1.03 eV for predicting no change, but among the metal oxides alone it was hardly better than predicting no change. Barriers for electrons failed the same check (1.6 eV off, no better than no change), and oxynitrides, the interface's own dipole and the other properties are unchecked.", "properties": {"barrier for holes": {"bar": "missed, with an error in a change of 0.63 eV, where 0.5 was allowed and predicting no change gives 1.03", "least_change_taken_as_resolved": "0.65 eV"}}, "failed": {"barrier for electrons": "an error in a change of 1.63 eV, against a bar of 0.50 and 1.60 for predicting no change"}}, "known_limit": "Against 12 measured cases on GaN and SiC, ten of this method's conduction edges were within about 0.8 eV, as often high as low. MgO's was about 3 eV too low, and that of an oxide of Al and Ti 1.5 eV too high. So a change in the barrier for electrons between insulators was no better than predicting none.", "caveats": ["By our own rule, a cell is partly crystallised if its cations' strongest Bragg peak is over half a perfect crystal's. Glassy ones have 0.15 to 0.4 of it, and some lie between.", "The hybrid's gaps of these glasses can miss those of real films by about 2 eV either way. Silica's is 9.9 eV against a measured 8.9 (Afanas'ev and Stesmans, 2000), and MgO's barriers on GaN are 2.3 eV for holes and 0.1 for electrons, against a measured 1.2 and 2.8 (Supardan and colleagues, 2019)."], "quench_ps": 14.7, "partly_crystallised": false, "density_g_cm3": 2.706, "optical_permittivity_zz": 2.866, "gap_ev": {"r2scan": 3.582, "hse06": 4.45, "dielectric_dependent_pbe0": 6.037, "dielectric_dependent_pbe0_with_vibrations": 5.862}, "cations": {"Mg": {"anions_around": 4.5, "median_bond_angstrom": 2.074}, "Si": {"anions_around": 4.0, "median_bond_angstrom": 1.671}}, "largest_force_left_ev_angstrom": 0.036, "structure_from_learned_potential": {"lattice_angstrom": [[11.681, 0.0, 0.0], [0.0, 11.681, 0.0], [0.0, 0.0, 11.681]], "sites_fractional": [["O", 0.5875, 0.5766, 0.015], ["O", 0.9537, 0.2587, 0.4545], ["N", 0.3485, 0.2137, 0.2674], ["Si", 0.8303, 0.0149, 0.2822], ["N", 0.3781, 0.7035, 0.4477], ["Si", 0.264, 0.7276, 0.3645], ["N", 0.8718, 0.1968, 0.8521], ["N", 0.8073, 0.9926, 0.9602], ["Si", 0.2852, 0.7483, 0.0944], ["O", 0.5835, 0.3109, 0.6354], ["O", 0.3344, 0.7389, 0.6801], ["N", 0.3246, 0.9668, 0.5463], ["O", 0.0844, 0.9153, 0.5915], ["N", 0.2745, 0.3912, 0.1148], ["Si", 0.2063, 0.7204, 0.737], ["O", 0.9651, 0.7291, 0.47], ["O", 0.6255, 0.2537, 0.2331], ["Mg", 0.1945, 0.1695, 0.3627], ["O", 0.9378, 0.4044, 0.7544], ["Si", 0.5097, 0.6566, 0.1017], ["Si", 0.9821, 0.2075, 0.1766], ["Mg", 0.0875, 0.8622, 0.945], ["O", 0.9124, 0.615, 0.7211], ["Si", 0.539, 0.827, 0.7654], ["Mg", 0.0687, 0.5232, 0.7418], ["Mg", 0.6047, 0.1404, 0.3928], ["Si", 0.2469, 0.2559, 0.1658], ["Si", 0.4375, 0.7249, 0.5745], ["Mg", 0.6822, 0.9488, 0.6145], ["O", 0.396, 0.2132, 0.7003], ["N", 0.7383, 0.5059, 0.2737], ["Mg", 0.4048, 0.5286, 0.4859], ["Mg", 0.394, 0.6317, 0.8764], ["Mg", 0.0502, 0.3698, 0.3564], ["O", 0.173, 0.8455, 0.788], ["Si", 0.496, 0.2042, 0.6047], ["O", 0.1848, 0.2548, 0.636], ["Si", 0.822, 0.4278, 0.1875], ["Si", 0.6336, 0.2894, 0.0967], ["Mg", 0.0796, 0.0031, 0.742], ["O", 0.5106, 0.6067, 0.5907], ["N", 0.7524, 0.4764, 0.6093], ["O", 0.4308, 0.5496, 0.1593], ["Si", 0.7106, 0.3383, 0.5812], ["N", 0.1123, 0.2476, 0.23], ["Mg", 0.9714, 0.7803, 0.6414], ["Si", 0.8525, 0.1501, 0.7239], ["N", 0.5579, 0.0753, 0.5805], ["Si", 0.1902, 0.9418, 0.4957], ["Mg", 0.0833, 0.5865, 0.5018], ["Mg", 0.2364, 0.3981, 0.9356], ["O", 0.4441, 0.9053, 0.8297], ["O", 0.5212, 0.9701, 0.3909], ["N", 0.0393, 0.019, 0.9071], ["Si", 0.4056, 0.4392, 0.0709], ["Si", 0.8335, 0.2539, 0.3818], ["Mg", 0.9967, 0.2931, 0.6183], ["O", 0.4496, 0.2307, 0.4716], ["Mg", 0.9386, 0.3362, 0.9228], ["Mg", 0.7338, 0.6758, 0.2435], ["N", 0.8796, 0.3013, 0.246], ["O", 0.7538, 0.72, 0.4022], ["O", 0.1242, 0.0495, 0.4364], ["O", 0.0965, 0.4402, 0.5907], ["O", 0.9711, 0.1177, 0.6518], ["Si", 0.7933, 0.9333, 0.8321], ["N", 0.0071, 0.6875, 0.9805], ["O", 0.89, 0.9139, 0.3589], ["O", 0.5335, 0.6926, 0.7972], ["Si", 0.9207, 0.6349, 0.0866], ["Mg", 0.5537, 0.8963, 0.2426], ["Mg", 0.2546, 0.5319, 0.2202], ["Si", 0.8516, 0.8058, 0.4443], ["O", 0.9352, 0.4997, 0.1288], ["N", 0.7368, 0.5212, 0.838], ["O", 0.7166, 0.9738, 0.2176], ["O", 0.9349, 0.0782, 0.2187], ["Si", 0.9223, 0.0955, 0.9459], ["O", 0.7798, 0.0299, 0.7247], ["O", 0.2342, 0.0677, 0.76], ["Mg", 0.3166, 0.9305, 0.7211], ["O", 0.6687, 0.8704, 0.7963], ["Si", 0.1246, 0.6035, 0.9587], ["O", 0.9049, 0.7101, 0.2004], ["O", 0.3232, 0.4507, 0.6084], ["Si", 0.7099, 0.5201, 0.9797], ["O", 0.9669, 0.5102, 0.3988], ["O", 0.7988, 0.2455, 0.638], ["O", 0.4468, 0.4218, 0.3631], ["Si", 0.468, 0.9686, 0.5228], ["N", 0.2326, 0.3339, 0.4268], ["Mg", 0.8645, 0.6898, 0.865], ["O", 0.8272, 0.8783, 0.5602], ["N", 0.9844, 0.2039, 0.035], ["Mg", 0.1497, 0.1389, 0.9595], ["N", 0.5216, 0.8456, 0.6118], ["O", 0.3859, 0.4767, 0.939], ["Mg", 0.8054, 0.5371, 0.4383], ["Si", 0.8335, 0.4966, 0.7298], ["O", 0.7932, 0.632, 0.0231], ["N", 0.7128, 0.3121, 0.4393], ["O", 0.506, 0.3474, 0.081], ["O", 0.7906, 0.1128, 0.3807], ["N", 0.2118, 0.6244, 0.8442], ["O", 0.3099, 0.7574, 0.2307], ["O", 0.2031, 0.6294, 0.0788], ["O", 0.0837, 0.4706, 0.9323], ["Mg", 0.0097, 0.6526, 0.3164], ["Mg", 0.9722, 0.026, 0.5066], ["O", 0.5852, 0.7333, 0.1887], ["Mg", 0.6109, 0.3986, 0.3223], ["Mg", 0.6693, 0.0232, 0.0582], ["O", 0.8892, 0.8384, 0.793], ["Mg", 0.4458, 0.1436, 0.1234], ["O", 0.2193, 0.2618, 0.8538], ["N", 0.4126, 0.7308, 0.0249], ["N", 0.1766, 0.6126, 0.3502], ["Si", 0.3697, 0.3053, 0.3786], ["O", 0.2326, 0.8609, 0.0355], ["O", 0.5016, 0.9826, 0.1042], ["Si", 0.2632, 0.1992, 0.7392], ["N", 0.7395, 0.3948, 0.0598], ["Si", 0.2199, 0.375, 0.5652], ["Mg", 0.4058, 0.9048, 0.9925], ["O", 0.1888, 0.8393, 0.4017], ["O", 0.2778, 0.1607, 0.0657], ["Mg", 0.611, 0.5612, 0.711], ["O", 0.617, 0.1745, 0.027], ["O", 0.1138, 0.673, 0.6453]]}, "structure_after_r2scan": {"lattice_angstrom": [[11.45, -0.087, 0.221], [-0.087, 11.695, -0.014], [0.221, -0.014, 11.879]], "sites_fractional": [["O", 0.5903, 0.5756, 0.019], ["O", 0.9551, 0.2549, 0.4526], ["N", 0.3482, 0.2127, 0.2667], ["Si", 0.8293, 0.0125, 0.2817], ["N", 0.3885, 0.7082, 0.4399], ["Si", 0.2706, 0.7291, 0.363], ["N", 0.875, 0.1942, 0.8532], ["N", 0.8026, 0.9912, 0.9571], ["Si", 0.2884, 0.7502, 0.0954], ["O", 0.5803, 0.3135, 0.6337], ["O", 0.3355, 0.7428, 0.6684], ["N", 0.3245, 0.9683, 0.548], ["O", 0.0832, 0.9118, 0.5954], ["N", 0.2738, 0.39, 0.1176], ["Si", 0.2092, 0.72, 0.7339], ["O", 0.9636, 0.7297, 0.4707], ["O", 0.6249, 0.2542, 0.2373], ["Mg", 0.1866, 0.1663, 0.3612], ["O", 0.9378, 0.4065, 0.7591], ["Si", 0.5122, 0.6575, 0.1031], ["Si", 0.9809, 0.208, 0.1742], ["Mg", 0.0948, 0.8633, 0.9481], ["O", 0.9088, 0.6175, 0.7293], ["Si", 0.5362, 0.8241, 0.759], ["Mg", 0.0705, 0.5232, 0.74], ["Mg", 0.6025, 0.1403, 0.3895], ["Si", 0.249, 0.2541, 0.1672], ["Si", 0.444, 0.7269, 0.5663], ["Mg", 0.6818, 0.9573, 0.611], ["O", 0.39, 0.2169, 0.6938], ["N", 0.7393, 0.5062, 0.2771], ["Mg", 0.4057, 0.5332, 0.4778], ["Mg", 0.3964, 0.6298, 0.8828], ["Mg", 0.0526, 0.369, 0.3564], ["O", 0.1721, 0.8433, 0.7871], ["Si", 0.4936, 0.207, 0.5988], ["O", 0.176, 0.2626, 0.6428], ["Si", 0.8247, 0.429, 0.1895], ["Si", 0.6352, 0.2895, 0.1032], ["Mg", 0.0715, 0.9966, 0.7463], ["O", 0.5161, 0.6085, 0.5812], ["N", 0.7574, 0.4766, 0.6122], ["O", 0.4275, 0.5518, 0.1597], ["Si", 0.7129, 0.3396, 0.5832], ["N", 0.1111, 0.2441, 0.2297], ["Mg", 0.972, 0.7778, 0.6405], ["Si", 0.8487, 0.1512, 0.7276], ["N", 0.5574, 0.0793, 0.5759], ["Si", 0.1907, 0.9399, 0.4983], ["Mg", 0.0822, 0.5881, 0.4997], ["Mg", 0.236, 0.3933, 0.9436], ["O", 0.4398, 0.9031, 0.8248], ["O", 0.5221, 0.9718, 0.3897], ["N", 0.041, 0.0169, 0.9129], ["Si", 0.4079, 0.44, 0.0724], ["Si", 0.8353, 0.2527, 0.3816], ["Mg", 0.9914, 0.2931, 0.6165], ["O", 0.4507, 0.2313, 0.4674], ["Mg", 0.9409, 0.3355, 0.9222], ["Mg", 0.7304, 0.6757, 0.253], ["N", 0.88, 0.3023, 0.247], ["O", 0.7502, 0.7202, 0.4087], ["O", 0.122, 0.0439, 0.439], ["O", 0.0901, 0.4422, 0.586], ["O", 0.9678, 0.1151, 0.6536], ["Si", 0.7873, 0.9345, 0.8303], ["N", 0.0128, 0.6932, 0.9804], ["O", 0.8881, 0.9101, 0.3526], ["O", 0.528, 0.6893, 0.7888], ["Si", 0.923, 0.6361, 0.0857], ["Mg", 0.5475, 0.8934, 0.2439], ["Mg", 0.2534, 0.533, 0.2176], ["Si", 0.8508, 0.8074, 0.4443], ["O", 0.9412, 0.5034, 0.1312], ["N", 0.7249, 0.5082, 0.8388], ["O", 0.7145, 0.9721, 0.2188], ["O", 0.9341, 0.0771, 0.2137], ["Si", 0.9216, 0.0944, 0.9466], ["O", 0.7687, 0.0336, 0.729], ["O", 0.2265, 0.0696, 0.7545], ["Mg", 0.3138, 0.934, 0.719], ["O", 0.6665, 0.8631, 0.798], ["Si", 0.1291, 0.6061, 0.9565], ["O", 0.9034, 0.7094, 0.1992], ["O", 0.3204, 0.4545, 0.6003], ["Si", 0.7115, 0.5146, 0.9794], ["O", 0.9675, 0.5092, 0.3973], ["O", 0.7995, 0.2488, 0.6438], ["O", 0.4457, 0.4209, 0.3613], ["Si", 0.4691, 0.9704, 0.5213], ["N", 0.2283, 0.3277, 0.429], ["Mg", 0.8719, 0.701, 0.8687], ["O", 0.8304, 0.8886, 0.5553], ["N", 0.9824, 0.2051, 0.0345], ["Mg", 0.1526, 0.1378, 0.9628], ["N", 0.5272, 0.8486, 0.6083], ["O", 0.389, 0.4749, 0.9426], ["Mg", 0.804, 0.5355, 0.4404], ["Si", 0.8308, 0.4958, 0.7353], ["O", 0.8009, 0.6253, 0.0152], ["N", 0.7157, 0.3125, 0.4436], ["O", 0.5096, 0.3506, 0.0846], ["O", 0.7882, 0.1116, 0.3781], ["N", 0.2183, 0.6261, 0.8408], ["O", 0.3121, 0.7632, 0.2285], ["O", 0.205, 0.6305, 0.0768], ["O", 0.0858, 0.4728, 0.9348], ["Mg", 0.0104, 0.6505, 0.3135], ["Mg", 0.9686, 0.0194, 0.5156], ["O", 0.5866, 0.7326, 0.1899], ["Mg", 0.6125, 0.3958, 0.3282], ["Mg", 0.6692, 0.0212, 0.064], ["O", 0.8912, 0.847, 0.7863], ["Mg", 0.4463, 0.1378, 0.1255], ["O", 0.2185, 0.2613, 0.8559], ["N", 0.4195, 0.7319, 0.0256], ["N", 0.1813, 0.6131, 0.3504], ["Si", 0.3682, 0.3028, 0.3772], ["O", 0.2372, 0.8611, 0.0361], ["O", 0.4998, 0.9777, 0.1066], ["Si", 0.2554, 0.2018, 0.7379], ["N", 0.7447, 0.3942, 0.064], ["Si", 0.2154, 0.3763, 0.5628], ["Mg", 0.4114, 0.9047, 0.9888], ["O", 0.1932, 0.838, 0.4055], ["O", 0.2813, 0.1612, 0.066], ["Mg", 0.6066, 0.5575, 0.706], ["O", 0.6154, 0.1727, 0.0376], ["O", 0.1149, 0.6705, 0.6463]]}, "run_times": ["r²SCAN and HSE06 on the channel's crystal in our DFT code (8 atoms): 8 s on 16 vCPUs (Intel Xeon).", "melt, quench and vibrations of the glass with PET-MAD, 6 runs (129 atoms): 1,989 to 4,084 s each on 4 vCPUs (AMD EPYC).", "r²SCAN relaxation of the glass in our DFT code, 6 runs (129 atoms): 101 to 520 s each on 16 vCPUs (AMD EPYC, Intel Xeon).", "levels of the glass in our DFT code, once with HSE06 and twice with dielectric-dependent PBE0, 6 runs (129 atoms): 189 to 385 s each on 16 vCPUs (AMD EPYC, Intel Xeon).", "melt and quench of the insulator on the channel with PET-MAD, 10 runs (298 atoms): 1,140 to 3,279 s each on 16 vCPUs (AMD EPYC).", "r²SCAN relaxation of the stack in our DFT code, 10 runs (394 atoms): 217 to 723 s each on 16 vCPUs (AMD EPYC)."]}